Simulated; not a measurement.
{"film": "amorphous In–Ga oxide (In:Ga = 1:1)", "defect": "one added H", "method": "Plane-wave PAW DFT in VASP 6.6.1, with the potentials In_d, Ga_d_GW, Zn, O and H, at 450 eV, in a periodic amorphous cell of about 72 metal atoms, made self-consistent at the one k-point (¼, ¼, ¼). Each run begins with a rough one in PBEsol, which in a charged cell gives a BRMIX warning, as it starts from neutral atoms. Every run is a single point at a structure that r²SCAN relaxed in our DFT code, in a cell that a learned potential had quenched. A defect's structure is a minimum from a search about one site. It needn't be the lowest there, nor its charge the stable one. The cell has one defect for about 100 O, and a uniform background cancels any charge. Its O are matched to the perfect film's by the least movement, which also names any vacant site, and a distance from the defect is from the nearest of that site and its H. r²SCAN and LAK are meta-GGAs, and HSE06 is a screened hybrid. A quadrupole coupling, as NMR sees it, is C_Q = eQV_zz/h, where V_zz is the largest principal value in size of the electric field gradient at the nucleus, with the atoms at rest and no spin. η is that tensor's asymmetry, from 0 to 1, and near 1 the sign of C_Q means little. Q is 2.85783 for ²H, −25.58 for ¹⁷O, 772 for ¹¹⁵In, 107 for ⁷¹Ga and 122 for ⁶⁷Zn, in mb (Pyykkö, Mol. Phys. 116, 1328, 2018), the last good to 8%. The cores are frozen, so their polarisation is left out. The atoms described are any H, any hydroxyl's O, the nearest metal to any H on metal and, where electrons are trapped, the nearby metal or pair of metals whose spheres gain most s electrons in r²SCAN. Beside an H, those must also match the metals that hold the electrons in our DFT code. If that leaves no O or no metal, the most changed one is added, which is that within 4 Å whose 1s level the defect moves most, up or down. In, Ga and Zn count as bonded to O within 2.65, 2.35 and 2.5 Å, and to H within 2.45, 2.2 and 2.25, and H to O within 1.3.", "film's_making": "The film is modelled by 8 cubic, periodic and stoichiometric cells of 180 atoms, with no surface and no hydrogen of their own. A learned potential cooled each from a melt, at 10 K/ps from 1,900 to 700 K, at no pressure. r²SCAN relaxed the cells to zero pressure, though a cube keeps a shear stress of about 1 GPa, and aged them: it put a vacancy (neutral, and +2) or a proton at each O, or a hydride beside each metal atom, relaxed, undid that and relaxed again, and kept any form that was over 0.04 eV lower with no O–O or metal–metal bond. A wider search can still find lower ones. A sputtered or ALD film isn't made so, and its structure may differ.", "known_errors": "Against PySCF's r²SCAN with all electrons in 11 small molecules, the gradients at In, Ga and Zn were on average 10 to 12% too small with the usual potentials, and 2 to 4% with semicore ones, which free the next s and p shells. With either they were about 4% too small at O, and 3% too large at H. In four cells of amorphous InGaZnO₄, semicore potentials raised In's by 10%, Ga's by 9% and Zn's by 4%. No value here is corrected for that. In five defects' cells with the usual potentials, a cutoff of 600 eV or four k-points moved an element's in r²SCAN by under 1% on average. No larger cell was tried, and no second code has repeated a film.", "lab_check": "Against seven measured couplings of Zn, Ga and O in crystalline oxides and hydroxides, r²SCAN's median miss was 20%, which misses our bar of 15%, LAK's 20% and HSE06's 18%. r²SCAN's were 20 to 26% too small at three Ga, 43% at the one Zn, and up to 17% too large at three O. With semicore potentials, which we tried afterwards, its median miss was 18%. We found none at In or H, or in a film.", "series": "Quadrupole couplings: added H atoms in amorphous In–Ga oxide (In:Ga = 1:1)", "cell": {"name": "cell 1, site 78", "atoms_with_no_defect": "In36 Ga36 O108", "side_Å": 13.14, "film's_density_g/cm³": 6.02}, "charge": "+1", "hydrogen_is": "a hydroxyl", "atoms_within_4_Å_of_the_defect_or_described_below,_by_their_numbers_in_this_cell,_xyz_in_Å": "H 180: 0.00 0.00 0.00; O 130: -0.83 0.54 0.05; O 79: 0.80 -1.51 -0.48; Ga 37: -1.71 0.39 -1.67; In 9: -1.41 0.45 2.09; In 19: -0.94 -2.40 0.37; O 154: -0.38 -1.42 2.23; O 81: 2.31 0.04 1.50; In 32: 1.44 -0.84 -2.34; O 103: -2.09 -1.63 -1.38; O 95: -0.42 0.07 -2.98; O 176: 0.11 1.75 2.64; In 5: 2.51 -1.91 0.62; O 78: 2.03 1.25 -2.55; O 87: -1.55 2.31 -2.31; O 122: -3.48 0.51 -1.25; Ga 57: 3.66 0.68 0.44; Ga 36: 1.80 0.75 3.21; O 85: 3.62 -0.73 -0.79; Ga 43: 0.35 3.38 1.67; O 178: 2.04 3.11 1.18; In 6: 0.32 2.06 -3.38; O 155: -1.20 3.72 0.76", "about_this_form": ["A wider search in r²SCAN has since found a lower form at this site and charge."], "nuclei": [{"nucleus": "²H of atom 180", "is": "a hydroxyl's H", "neighbours_(and_how_many_O_each_metal_has)": "nearest O at 0.993 and 1.77 Å; its O has Ga at 1.93 Å (5 O), In at 2.12 Å (5 O)", "C_Q_MHz": {"r²SCAN": 0.212, "LAK": 0.21, "HSE06": 0.213}, "η": {"r²SCAN": 0.11, "LAK": 0.12, "HSE06": 0.11}}, {"nucleus": "¹⁷O of atom 130", "is": "a hydroxyl's O", "neighbours_(and_how_many_O_each_metal_has)": "Ga at 1.93 Å (5 O), In at 2.12 Å (5 O); H at 0.993 Å", "from_the_defect_Å": 0.99, "in_the_perfect_film": "Ga at 1.85 Å (5 O), In at 2.01 Å (5 O), In at 2.25 Å (6 O)", "moved_from_there_Å": 0.53, "in_the_perfect_film_in_r²SCAN": {"C_Q_MHz": -5.15, "η": 0.77}, "C_Q_MHz": {"r²SCAN": 6.34, "LAK": 6.16, "HSE06": 6.49}, "η": {"r²SCAN": 0.51, "LAK": 0.63, "HSE06": 0.47}}, {"nucleus": "¹¹⁵In of atom 9", "is": "the most changed metal within 4 Å", "neighbours": "O at 2.06, 2.07, 2.12, 2.14 and 2.34 Å; nearest metal Ga at 3.19 Å", "from_the_defect_Å": 2.56, "in_the_perfect_film": "O at 2.01, 2.07, 2.08, 2.14 and 2.44 Å; nearest metal Ga at 3.15 Å", "moved_from_there_Å": 0.05, "in_the_perfect_film_in_r²SCAN": {"C_Q_MHz": 178, "η": 0.89}, "C_Q_MHz": {"r²SCAN": -247, "LAK": -243, "HSE06": -259}, "η": {"r²SCAN": 0.53, "LAK": 0.52, "HSE06": 0.53}}], "other_atoms_within_4_Å": {"columns": "the atom (and its neighbours), its distance from the defect in Å, C_Q in MHz in the perfect film in r²SCAN, the same here in r²SCAN, LAK and HSE06, and η here in r²SCAN", "rows": ["O 79 (In3) 1.77 5.17 4.33 3.98 4.60 0.76", "Ga 37 (5 O) 2.42 -17.9 -26.2 -26.5 -27.2 0.36", "In 19 (5 O, was 6 O) 2.60 216 347 343 364 0.25", "O 154 (In2Ga) 2.67 5.64 6.29 5.94 6.52 0.47", "O 81 (InGa2) 2.76 5.56 5.48 5.12 5.70 0.62", "In 32 (5 O) 2.87 181 -183 -182 -193 0.79", "O 103 (InGa3) 2.99 -3.55 -2.22 -2.14 -2.24 0.62", "O 95 (In3Ga) 3.01 -2.33 -2.70 -2.64 -2.77 0.67", "O 176 (In2Ga2) 3.17 3.52 3.62 3.47 3.68 0.24", "In 5 (5 O) 3.21 -150 -174 -172 -185 0.76", "O 78 (In3) 3.49 4.79 4.68 4.20 5.02 0.45", "O 87 (In3Ga) 3.61 1.45 1.65 1.49 1.81 0.78", "O 122 (InGa2) 3.74 2.69 3.40 3.12 3.58 0.80", "Ga 57 (4 O) 3.75 17.4 18.2 18.1 18.7 0.88", "Ga 36 (5 O) 3.76 12.6 13.2 13.2 13.7 0.44", "O 85 (InGa2) 3.77 3.70 3.55 3.31 3.72 0.90", "Ga 43 (4 O) 3.79 -24.4 -25.1 -25.1 -26.1 0.61", "O 178 (InGa2) 3.90 -4.28 -4.28 -4.11 -4.37 0.86", "In 6 (5 O) 3.98 263 264 261 276 0.86", "O 155 (InGa2) 3.98 5.83 5.97 5.52 6.20 0.44"]}, "run_times": ["r²SCAN ground state, with core levels and field gradients, in VASP, 2 runs (180 to 181 atoms): 832 to 892 s each on 16 vCPUs (AMD EPYC).", "LAK ground state, with core levels and field gradients, in VASP (181 atoms): 789 s on 16 vCPUs (Intel Xeon).", "HSE06 ground state, with core levels and field gradients, in VASP (181 atoms): 3,157 s on 16 vCPUs (AMD EPYC)."]}